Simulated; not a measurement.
{"formula": "Rb4Ag3Cl10", "space_group": "I4/mmm", "property": "electric field gradients and quadrupole couplings", "method": {"name": "r²SCAN+rVV10", "program": "dft", "known_error": "In our tests on 74 crystals, 83 quadrupole couplings of various elements lay typically 10% from the measured ones, and within 25% four times in five, though small ones can be far off."}, "notes": ["The gradients are for atoms at rest. Vzz is the tensor's principal value of largest size. A coupling is the size of eQVzz/h, for the isotope's tabulated quadrupole moment Q (Stone, IAEA, INDC(NDS)-0833, 2021). A site's number counts its element's sites in the structure's order."], "caution": "The crystal's structure or ground state is in some doubt; see the notes after the results.", "values": {"sites": {"Rb1": {"Vzz_1e21_V_per_m2": -1.19, "asymmetry": 0.0, "isotope": "87Rb", "quadrupole_coupling_size_MHz": 3.84, "highest_NQR_line_MHz": 1.92}, "Rb2": {"Vzz_1e21_V_per_m2": 0.12, "asymmetry": 0.0, "isotope": "87Rb", "quadrupole_coupling_size_MHz": 0.377, "highest_NQR_line_MHz": 0.189}, "Ag1": {"Vzz_1e21_V_per_m2": null}, "Ag2": {"Vzz_1e21_V_per_m2": -2.56, "asymmetry": 0.0}, "Cl1": {"Vzz_1e21_V_per_m2": 20.4, "asymmetry": 0.01, "Vzz_axis": "at right angles to c (towards a neighbouring Ag)", "isotope": "35Cl", "quadrupole_coupling_size_MHz": 40.4, "highest_NQR_line_MHz": 20.2}, "Cl2": {"Vzz_1e21_V_per_m2": 22.0, "asymmetry": 0.0, "Vzz_axis": "along c (towards a neighbouring Ag)", "isotope": "35Cl", "quadrupole_coupling_size_MHz": 43.5, "highest_NQR_line_MHz": 21.7}, "Cl3": {"Vzz_1e21_V_per_m2": 10.1, "asymmetry": 0.0, "Vzz_axis": "along c (towards a neighbouring Ag)", "isotope": "35Cl", "quadrupole_coupling_size_MHz": 19.9, "highest_NQR_line_MHz": 9.97}, "Cl4": {"Vzz_1e21_V_per_m2": 20.3, "asymmetry": 0.03, "Vzz_axis": "at right angles to c (towards a neighbouring Ag)", "isotope": "35Cl", "quadrupole_coupling_size_MHz": 40.1, "highest_NQR_line_MHz": 20.0}}}, "structure": {"cell": {"a": 5.044, "c": 36.155}, "sites": [["Rb", "4e", 0, 0, 0.3002], ["Rb", "4e", 0, 0, 0.4318], ["Ag", "2a", 0, 0, 0], ["Ag", "4e", 0, 0, 0.1399], ["Cl", "4c", 0, 0.5, 0], ["Cl", "4e", 0, 0, 0.0694], ["Cl", "4e", 0, 0, 0.2109], ["Cl", "8g", 0, 0.5, 0.1371]], "relaxed_in": "r²SCAN+rVV10", "starting_structure": "a calculated one from the Alexandria database"}, "ground_state": {"method": "r²SCAN+rVV10", "program": "dft", "energy_above_hull_meV_per_atom": 4, "magnetic_order": "none"}, "notes_on_the_results": {"notes": ["In 10²¹ V/m², Vzz comes out as +1.21 (asymmetry 0.00) at Ag1. That isn't given as a value, since it changes much with the k-points.", "By Löwdin's projections, Cl1's p orbital along the axis of Vzz holds 1.66 electrons, and the two across it 1.96 each on average; Cl2's p orbital along the axis of Vzz holds 1.63 electrons, and the two across it 1.96 each on average; Cl4's p orbital along the axis of Vzz holds 1.66 electrons, and the two across it 1.96 each on average. These counts move charge from anions to cations, so they compare only between sites with like neighbours, and to about 0.03 electron. In our tests such counts followed large changes of a gradient, but not always those of about 10%.", "At Rb1, Rb2 and Ag2, a coarser mesh of k-points may change the gradient by up to a quarter, or by 0.04 × 10²¹ V/m² where it is small.", "The remaining notes are on the crystal's structure and ground state.", "By the formula's charges, there are holes on its Ag or its anions, which r²SCAN+rVV10 may spread too far. So the real crystal may have moments or a gap, as most other salts with such holes do in our calculations."]}, "run_times": {"this_property": ["r²SCAN+rVV10 single point with electric field gradients, 2 runs (17 atoms): 15 s (400 k-points) and 16 s (200 k-points) on 16 vCPUs.", "r²SCAN+rVV10 single point (17 atoms, 200 k-points): 27 s on 16 vCPUs (Intel Xeon).", "Together these used 15 vCPU-minutes."]}}